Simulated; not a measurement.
{"formula": "RhPd2Sn4", "space_group": "R-3m", "property": "relaxed structure and formation energy", "method": {"name": "r²SCAN", "program": "dft", "known_error": "On alloys and other crystals with few anions or none in our tests, it missed measured formation enthalpies by 0.05 eV per atom and volumes by 1.5% on average. Its competing phases and elements may have used any of our builds. Put on one zero, their energies agreed within 0.13 meV per atom in nine of ten, but about one magnetic run in fifty ended in another state."}, "notes": ["A learned potential took the relaxation's first steps, and DFT finished it. No distortion of lower symmetry was looked for, except any that an order of spins or orbitals brings, so the crystal may be unstable against one.", "The values with spin–orbit coupling rest on a further run, with no atom moved. All the others leave it out.", "The hull is built from a list of measured and predicted phases of these elements, in the same method. Most of those were relaxed by a learned potential and then loosely by DFT, which in a few left the potential's cell as it was.", "In our tests the cohesive energies of 22 transition metals missed by 0.4 eV per atom on average, and a compound carries its elements' errors in proportion.", "The states at the Fermi level are averaged over about 0.1 eV.", "A label such as Sn1 counts that element's sites, in the structure's order.", "The formation energy is relative to fcc Rh, fcc Pd (ferromagnetic in r²SCAN, unlike the real metal; the moments lower that metal by about 10 meV per Pd atom) and grey Sn.", "Our list of phases has no other structure of this formula, so none was compared.", "r²SCAN puts grey tin, the reference for Sn, about 0.1 eV per atom too far below white tin, the metal (against the real difference in Mehl et al., arXiv:2010.07168). So a metal's formation energy can be about 0.1 eV too high for each Sn atom, as our fit to measured intermetallics also finds, with a wide scatter. That changes its energy above the hull only where elemental Sn is a competing phase."], "values": {"formation_energy_eV_per_atom": -0.401, "energy_above_hull_meV_per_atom": 61, "cohesive_energy_eV_per_atom": 4.21, "band_gap_eV": 0.0, "states_at_fermi_level_per_eV_per_atom": 0.34, "unenhanced_sommerfeld_coefficient_mJ_per_K2_per_mol_of_atoms": 0.79, "density_g_per_cm3": 8.99, "volume_Å3_per_atom": 20.85, "magnetic_order": "none", "formation_energy_with_spin_orbit_eV_per_atom": -0.395, "band_gap_with_spin_orbit_eV": 0.0, "states_at_fermi_level_with_spin_orbit_per_eV_per_atom": 0.34, "dimensions_of_bonding": 3, "is_polar": false, "nearest_neighbours_Å": {"Pd–Sn": 2.66, "Rh–Sn": 2.72}, "neighbours": {"Rh": "6 Sn at 2.72 Å and 2 Pd at 2.76 Å", "Pd": "7 Sn (3 at 2.66, 3 at 2.87 and 1 at 2.93 Å) and 1 Rh at 2.76 Å", "Sn1": "4 Pd (3 at 2.66 and 1 at 2.93 Å) and 3 Sn at 3.04 Å", "Sn2": "3 Rh at 2.72 Å, 3 Pd at 2.87 Å and 3 Sn at 3.46 Å"}, "lowest_mixture_of_other_formulas": [{"formula": "PdSn", "space_group": "Pnma", "share_of_atoms": 0.571, "formation_energy_eV_per_atom": -0.503, "structure_is_from": "the Materials Project"}, {"formula": "RhSn2", "space_group": "Fm-3m", "share_of_atoms": 0.429, "formation_energy_eV_per_atom": -0.407, "structure_is_by_analogy": true}], "energy_above_that_mixture_meV_per_atom": 61}, "structure": {"cell": {"a": 4.205, "c": 28.601}, "sites": [["Rh", "3a", 0, 0, 0], ["Pd", "6c", 0, 0, 0.0965], ["Sn", "6c", 0, 0, 0.1988], ["Sn", "6c", 0, 0, 0.3764]], "relaxed_in": "r²SCAN", "before_relaxation": {"source": "a calculated one from the Alexandria database", "space_group": "R-3m", "cell": {"a": 4.245, "c": 28.771}, "sites": [["Rh", "3a", 0, 0, 0], ["Pd", "6c", 0, 0, 0.0965], ["Sn", "6c", 0, 0, 0.1986], ["Sn", "6c", 0, 0, 0.3764]]}}, "notes_on_the_results": {"notes": ["No lower state came from starting with parallel or opposed spins."]}, "run_times": {"relaxation_and_ground_state": ["The learned potential PET-MAD, first guess at the structure, which DFT may not use (7 atoms): 13 s on 4 vCPUs (AMD EPYC).", "r²SCAN single point, 7 runs (7 atoms): from 8 s (338 k-points, light settings) to 17 s (722 k-points) on 4 vCPUs (AMD EPYC), summing to 90 s.", "r²SCAN single point, 3 runs (14 atoms, spin-polarised, light settings): from 9 s (169 k-points) to 18 s (196 k-points) on 16 vCPUs (AMD EPYC), summing to 43 s.", "r²SCAN relaxation (7 atoms, 338 k-points, 5 steps): 20 s on 4 vCPUs (AMD EPYC).", "r²SCAN single point with band energies (7 atoms, 392 k-points, bands at 180 k-points): 11 s on 16 vCPUs (AMD EPYC).", "r²SCAN single point with density of states (7 atoms, 121 k-points, 968-point k-mesh for the density of states): 13 s on 4 vCPUs (AMD EPYC).", "r²SCAN+SOC single point with density of states (7 atoms, 121 k-points, 968-point k-mesh for the density of states): 15 s on 16 vCPUs (AMD EPYC).", "Together these used 27 vCPU-minutes."]}}